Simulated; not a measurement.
{"material": "amorphous SiO₂/largely crystalline HfO₂ with an oxide layer of 50% Al and 50% Ba", "family": "dipole layers between amorphous silica and largely crystalline hafnia", "design": {"dopant": "Ba", "codopant": "Al", "share": 50}, "added_cations_1e14_per_cm2": {"Al": 3.63, "Ba": 3.63}, "method": "Learned potentials made this structure. NEP89 quenched the two films, and PET-MAD relaxed them, and then, with every mass set to 25 u, melted the middle of the stack at 5000 K, held it at 3200 K for 4.5 ps, cooled it to 1400 K in 9 ps and then to 100 K, and relaxed it. r²SCAN at 500 eV (PAW, Γ point, dipole correction) then relaxed it for up to 12 steps, towards 0.12 eV/Å. Atoms tagged 0 stayed where the potentials put them, and those tagged 2 moved as one body. The undoped stacks' and crystalline oxides' values were calculated beforehand in the DFT code, with the same PAW files. A threshold shift is the vacuum step of a blank, which is the same stack with a layer of HfO₂, less this stack's.", "check_against_measurements": "This method missed its check: for six elements, differences between mean shifts were 0.32 V off, where 0.25 was allowed and predicting no change gives 0.44. That supports a large change's direction, and not its size. The other quantities are unchecked. Measured with Al alone, in other stacks: +40 mV for each 10¹⁴/cm² (Suarez-Segovia et al., IEEE Electron Device Letters), and +0.12 V for 0.56 nm of its oxide (Zheng et al., IEEE Transactions on Electron Devices, 2022). No measured shift was compared for Ba.", "limits": "There is no silicon channel, gate metal or fixed charge, and the layer was put at the interface by hand. The potentials have no explicit long-range electrostatics. PET-MAD's energies favour large dipoles more than r²SCAN's do, so it probably exaggerates differences between layers. The slab's free faces can set its gap. The melt's height is fixed by an assumed volume for each oxide, which the added thickness mostly repeats.", "note": "This is one small glass. Its step scatters from glass to glass by 0.6 to 1.2 V, depending on the layer, so only the mean of many is a prediction. A state's shares are as the DFT code divides it among the atoms, and another division would give other shares.", "zero_of_the_shifts": "The blank only adds HfO₂ to HfO₂, which should shift nothing, yet its vacuum step lies 0.26 ± 0.05 V from that of the stack with no layer, for an unknown cause. So the zero of these shifts is unsure by about that much, and those from the blank were mostly more negative than the measured ones.", "threshold_shift_of_all_cells_V": {"mean": -0.695, "standard_error": 0.081, "cells": 128, "mean_from_the_stack_with_no_layer": -0.43}, "r2SCAN": {"vacuum_step_hafnia_less_silica_eV": -1.102, "slab_gap_eV": 4.316, "highest_filled_state_shares": {"O": 0.95, "Si": 0.0, "Hf": 0.02, "Al": 0.01, "Ba": 0.01}, "lowest_empty_state_shares": {"O": 0.4, "Si": 0.0, "Hf": 0.6, "Al": 0.0, "Ba": 0.0}, "threshold_shift_V": -0.28, "largest_force_left_eV_per_angstrom": 0.065, "dopants": {"Al": {"effective_coordination_number": 3.96, "oxygen_bond_angstrom": 1.757, "share_of_its_oxygens_on_Si": 0.43, "share_of_its_oxygens_on_Hf": 0.57}, "Ba": {"effective_coordination_number": 5.27, "oxygen_bond_angstrom": 2.651, "share_of_its_oxygens_on_Si": 0.53, "share_of_its_oxygens_on_Hf": 0.47}}, "Si_O_Si_bridges": 43, "oxygens_on_one_Si": 10, "O_O_bonds": 0}, "structure_from_the_learned_potentials": {"cell_angstrom": [10.5, 10.5, 29.0], "elements": "O O O O O O O O Si O Si O O O Si O Si O O Si O Si O O Si Si Si O O O Si O O O Si O Si O O O Si O O O O O O O O Si Si Si Si O Si O O O O Si O O Si O Si O Si O O O Si Si Hf O O Hf Hf O O O O Hf O O O O O Hf O Hf O O O O Hf O O Hf O Hf O Hf O O O O O O Hf O O O O Hf Hf Hf O Hf O O Hf O O O Hf O Hf O O O Hf Hf O O Hf O Hf O O O Hf O Hf O Al O O Ba O Ba O O Al O Ba O Al O O O Al Ba", "tags": "001010101101101100101000000111100101010101101000101000101111001110101011212122221212212111121121211212122211222212112122112122122122112111121211111111111111111111", "positions_angstrom": [[5.346, 7.885, 5.53], [6.791, 5.822, 5.931], [6.361, 9.407, 12.356], [0.037, 2.566, 6.746], [6.332, 4.338, 12.597], [3.437, 4.273, 8.165], [8.67, 5.265, 12.324], [1.665, 0.792, 5.778], [3.148, 9.336, 10.933], [6.255, 0.464, 10.208], [1.586, 2.216, 6.54], [7.345, 4.845, 10.061], [8.776, 10.394, 10.331], [2.336, 8.826, 7.276], [7.4, 10.165, 9.379], [1.655, 3.392, 9.913], [7.77, 0.373, 6.379], [4.191, 5.452, 5.907], [7.706, 1.266, 12.235], [1.474, 7.513, 7.753], [5.062, 1.255, 12.269], [8.383, 5.905, 6.2], [7.542, 0.557, 7.974], [5.347, 9.317, 7.727], [9.937, 8.491, 5.99], [5.214, 8.133, 8.841], [2.143, 9.734, 5.915], [0.596, 4.459, 12.029], [5.007, 7.419, 13.515], [4.124, 8.326, 10.017], [9.183, 0.981, 11.566], [5.153, 6.782, 7.926], [8.458, 3.424, 8.066], [2.691, 2.14, 12.274], [2.932, 2.97, 8.98], [3.401, 0.302, 10.372], [5.375, 6.476, 6.329], [6.508, 6.76, 11.527], [8.534, 5.994, 7.825], [2.488, 6.866, 11.849], [9.028, 3.075, 6.568], [7.624, 7.507, 13.706], [9.934, 4.722, 9.728], [8.937, 9.77, 6.08], [10.427, 6.984, 11.45], [9.098, 7.178, 5.454], [3.725, 9.862, 5.474], [1.899, 6.135, 6.973], [9.833, 2.31, 10.844], [8.52, 4.809, 8.936], [6.181, 3.89, 14.214], [2.922, 4.879, 6.734], [5.168, 9.394, 6.098], [10.449, 7.977, 7.445], [6.378, 7.827, 12.779], [0.84, 8.941, 5.211], [6.813, 8.591, 9.378], [1.575, 9.013, 10.687], [10.121, 0.662, 12.838], [0.231, 3.631, 10.632], [6.382, 10.398, 5.665], [2.355, 1.893, 7.927], [1.339, 7.417, 10.812], [4.1, 2.665, 10.071], [6.388, 0.436, 11.819], [8.192, 1.866, 5.871], [3.778, 1.574, 11.283], [2.261, 3.598, 5.942], [1.57, 6.956, 9.277], [8.988, 4.465, 5.716], [10.186, 5.753, 12.507], [7.229, 5.309, 11.623], [3.847, 2.405, 23.364], [9.124, 9.551, 14.841], [2.558, 4.158, 23.734], [7.68, 9.276, 19.539], [1.182, 4.157, 22.264], [0.059, 9.408, 21.967], [7.839, 5.9, 21.773], [7.834, 9.402, 21.773], [0.997, 0.4, 15.578], [3.844, 9.405, 23.364], [6.53, 5.638, 17.945], [5.312, 5.906, 21.966], [4.998, 7.655, 23.785], [6.65, 4.11, 20.2], [2.585, 9.406, 21.781], [7.56, 5.895, 19.654], [7.128, 2.729, 14.809], [1.551, 6.144, 16.094], [8.193, 7.064, 16.492], [7.803, 7.654, 23.725], [7.036, 2.302, 17.781], [4.638, 1.012, 16.601], [1.181, 7.658, 22.266], [1.174, 7.713, 20.072], [2.553, 0.656, 23.735], [2.625, 9.381, 19.695], [1.445, 9.491, 18.05], [3.849, 5.905, 23.362], [9.073, 4.478, 19.414], [6.433, 4.157, 22.259], [4.412, 2.702, 19.001], [10.244, 7.658, 23.789], [5.0, 4.156, 23.786], [2.555, 7.658, 23.737], [8.87, 7.489, 19.374], [1.679, 4.115, 19.844], [9.092, 9.405, 23.356], [2.589, 5.909, 21.78], [0.062, 2.408, 21.968], [5.308, 9.408, 21.969], [1.572, 2.216, 17.921], [9.094, 2.406, 23.357], [5.462, 0.95, 18.296], [0.108, 3.919, 18.049], [4.995, 0.657, 23.788], [2.65, 2.189, 19.653], [7.802, 0.658, 23.721], [10.242, 0.656, 23.785], [9.163, 7.684, 14.918], [6.995, 0.757, 20.061], [7.805, 4.159, 23.734], [6.541, 7.658, 20.174], [6.425, 0.657, 22.256], [7.836, 2.414, 21.773], [0.255, 0.69, 17.451], [0.065, 5.908, 21.973], [10.247, 4.155, 23.787], [1.413, 0.612, 20.203], [1.179, 0.657, 22.264], [9.094, 5.904, 23.359], [0.642, 6.01, 18.244], [0.293, 7.688, 16.323], [6.428, 7.657, 22.255], [3.658, 7.693, 19.359], [2.366, 6.135, 19.436], [3.919, 0.324, 19.491], [3.352, 9.287, 12.549], [2.587, 2.403, 21.782], [10.444, 8.037, 18.294], [5.31, 2.408, 21.968], [7.968, 2.653, 19.621], [9.665, 2.128, 18.621], [8.051, 2.574, 16.285], [2.739, 6.902, 14.704], [4.611, 3.515, 14.317], [3.273, 0.928, 14.511], [10.459, 6.255, 14.016], [3.502, 4.527, 12.267], [6.351, 9.583, 18.124], [9.343, 1.453, 16.004], [10.011, 0.489, 14.599], [3.062, 5.982, 17.489], [4.463, 3.885, 16.846], [9.361, 9.808, 18.363], [3.308, 7.662, 13.254], [8.796, 4.149, 16.738], [6.457, 5.143, 15.251], [1.042, 4.28, 16.272], [7.601, 5.439, 16.554], [5.16, 7.694, 16.904]]}, "structure_after_r2SCAN": {"cell_angstrom": [10.5, 10.5, 29.0], "elements": "O O O O O O O O Si O Si O O O Si O Si O O Si O Si O O Si Si Si O O O Si O O O Si O Si O O O Si O O O O O O O O Si Si Si Si O Si O O O O Si O O Si O Si O Si O O O Si Si Hf O O Hf Hf O O O O Hf O O O O O Hf O Hf O O O O Hf O O Hf O Hf O Hf O O O O O O Hf O O O O Hf Hf Hf O Hf O O Hf O O O Hf O Hf O O O Hf Hf O O Hf O Hf O O O Hf O Hf O Al O O Ba O Ba O O Al O Ba O Al O O O Al Ba", "tags": "001010101101101100101000000111100101010101101000101000101111001110101011212122221212212111121121211212122211222212112122112122122122112111121211111111111111111111", "positions_angstrom": [[5.346, 7.885, 5.53], [6.791, 5.822, 5.931], [6.292, 9.402, 12.309], [0.037, 2.566, 6.746], [6.198, 4.359, 12.408], [3.437, 4.273, 8.165], [8.582, 5.276, 12.248], [1.665, 0.792, 5.778], [3.094, 9.359, 10.866], [6.223, 0.463, 10.181], [1.586, 2.216, 6.54], [7.299, 4.839, 9.986], [8.754, 10.403, 10.294], [2.336, 8.826, 7.276], [7.374, 10.165, 9.366], [1.647, 3.436, 9.882], [7.77, 0.373, 6.379], [4.191, 5.452, 5.907], [7.662, 1.268, 12.187], [1.474, 7.513, 7.753], [5.004, 1.26, 12.245], [8.383, 5.905, 6.2], [7.542, 0.557, 7.974], [5.347, 9.317, 7.727], [9.937, 8.491, 5.99], [5.214, 8.133, 8.841], [2.143, 9.734, 5.915], [0.537, 4.503, 11.997], [4.863, 7.374, 13.32], [4.09, 8.318, 9.996], [9.138, 1.002, 11.503], [5.153, 6.782, 7.926], [8.458, 3.424, 8.066], [2.612, 2.195, 12.103], [2.932, 2.97, 8.98], [3.392, 0.312, 10.298], [5.375, 6.476, 6.329], [6.436, 6.788, 11.375], [8.534, 5.994, 7.825], [2.313, 6.939, 11.868], [9.028, 3.075, 6.568], [7.477, 7.41, 13.598], [9.928, 4.744, 9.716], [8.937, 9.77, 6.08], [10.293, 7.031, 11.342], [9.098, 7.178, 5.454], [3.725, 9.862, 5.474], [1.899, 6.135, 6.973], [9.806, 2.331, 10.793], [8.52, 4.809, 8.936], [5.92, 3.997, 14.018], [2.922, 4.879, 6.734], [5.168, 9.394, 6.098], [10.449, 7.977, 7.445], [6.257, 7.809, 12.661], [0.84, 8.941, 5.211], [6.803, 8.591, 9.37], [1.513, 9.063, 10.597], [10.073, 0.69, 12.773], [0.218, 3.643, 10.61], [6.382, 10.398, 5.665], [2.355, 1.893, 7.927], [1.229, 7.479, 10.77], [4.129, 2.658, 10.018], [6.33, 0.44, 11.797], [8.192, 1.866, 5.871], [3.76, 1.579, 11.227], [2.261, 3.598, 5.942], [1.553, 6.955, 9.274], [8.988, 4.465, 5.716], [10.091, 5.796, 12.412], [7.15, 5.338, 11.524], [3.315, 2.574, 23.092], [8.704, 9.67, 14.608], [2.026, 4.328, 23.462], [7.196, 9.438, 19.291], [0.65, 4.326, 21.992], [-0.472, 9.577, 21.695], [7.307, 6.07, 21.501], [7.302, 9.572, 21.501], [0.608, 0.463, 15.506], [3.312, 9.574, 23.092], [6.19, 5.876, 17.618], [4.781, 6.076, 21.694], [4.466, 7.825, 23.513], [6.155, 4.3, 19.917], [2.054, 9.575, 21.509], [7.114, 6.072, 19.398], [6.771, 2.779, 14.617], [1.235, 6.274, 15.881], [8.221, 7.146, 16.408], [7.272, 7.823, 23.453], [6.584, 2.482, 17.55], [4.239, 1.258, 16.34], [0.649, 7.828, 21.994], [0.65, 7.854, 19.81], [2.021, 0.825, 23.464], [2.096, 9.528, 19.45], [0.918, 9.6, 17.849], [3.318, 6.074, 23.09], [8.605, 4.657, 19.144], [5.901, 4.326, 21.987], [3.956, 2.859, 18.78], [9.712, 7.827, 23.517], [4.468, 4.325, 23.514], [2.024, 7.828, 23.465], [8.405, 7.66, 19.192], [1.173, 4.272, 19.622], [8.56, 9.574, 23.085], [2.058, 6.078, 21.508], [-0.47, 2.577, 21.696], [4.776, 9.577, 21.697], [1.114, 2.403, 17.684], [8.562, 2.576, 23.085], [4.995, 1.108, 18.056], [-0.315, 4.067, 17.769], [4.464, 0.826, 23.516], [2.183, 2.356, 19.395], [7.27, 0.828, 23.45], [9.711, 0.826, 23.514], [9.017, 7.831, 14.731], [6.49, 0.925, 19.803], [7.273, 4.328, 23.462], [6.033, 7.818, 19.889], [5.894, 0.827, 21.984], [7.304, 2.584, 21.502], [-0.191, 0.819, 17.345], [-0.467, 6.078, 21.701], [9.715, 4.324, 23.516], [0.882, 0.788, 19.912], [0.647, 0.826, 21.992], [8.562, 6.074, 23.088], [0.214, 6.156, 17.94], [0.135, 7.93, 16.042], [5.896, 7.826, 21.984], [3.147, 7.857, 19.149], [1.878, 6.278, 19.223], [3.381, 0.467, 19.142], [3.249, 9.349, 12.486], [2.056, 2.573, 21.51], [9.919, 8.132, 17.983], [4.778, 2.577, 21.696], [7.5, 2.845, 19.38], [9.196, 2.297, 18.417], [7.664, 2.678, 16.1], [2.634, 7.159, 14.742], [4.329, 3.742, 14.078], [2.784, 1.067, 14.358], [10.369, 6.365, 13.897], [3.464, 4.646, 11.926], [5.875, 9.749, 17.868], [8.956, 1.558, 15.842], [9.673, 0.577, 14.498], [2.676, 6.02, 17.353], [4.208, 4.064, 16.635], [8.853, 9.931, 18.102], [3.187, 7.741, 13.216], [8.433, 4.251, 16.497], [6.254, 5.267, 14.998], [0.659, 4.423, 16.013], [7.343, 5.627, 16.309], [4.612, 7.826, 16.814]]}, "run_times": ["melt and quench of 2 cells with the learned potential PET-MAD, 64 runs (162 atoms): 2,515 to 5,271 s each on 4 vCPUs (AMD EPYC, Intel Xeon).", "r²SCAN relaxation, 128 runs (162 atoms): 84 to 915 s each on 16 vCPUs (AMD EPYC, Intel Xeon).", "HSE06 single point, 4 runs (162 atoms): 379 to 1,149 s each on 16 vCPUs (AMD EPYC, Intel Xeon)."]}